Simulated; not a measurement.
{"formula": "Rb2LiCaI5", "space_group": "Cmc2_1", "property": "relaxed structure and formation energy", "method": {"name": "r²SCAN+rVV10", "program": "our DFT code"}, "notes": ["A learned potential took the relaxation's first steps, and DFT finished it. No distortion of lower symmetry was looked for, except any that an order of spins or orbitals brings, so the crystal may be unstable against one.", "The values with spin–orbit coupling rest on a further run, with no atom moved. All the others leave it out. In our tests on six compounds, our DFT code and VASP differed by 0.01 eV per atom on average in the coupling's effect on the formation energy.", "The hull is built from a list of measured and predicted phases of these elements, in the same method. Most of those were relaxed by a learned potential and then loosely by DFT, which in a few left the potential's cell as it was.", "A label such as Rb1 counts that element's sites, in the structure's order.", "The formation energy is relative to bcc Rb, bcc Li, fcc Ca and solid I₂.", "Our list of phases has no other structure of this formula, so none was compared.", "The gap of a halide in r²SCAN+rVV10 is typically 25 to 35% too narrow, by our tests.", "With spin–orbit coupling a gap in r²SCAN+rVV10 is usually too narrow, so it needn't be nearer the real one than the gap without."], "structure": {"cell": {"a": 4.706, "b": 20.633, "c": 14.789}, "sites": [["Rb", "4a", 0, 0.111, 0], ["Rb", "4a", 0, 0.1271, 0.3668], ["Li", "4a", 0, 0.4445, 0.2508], ["Ca", "4a", 0, 0.2031, 0.6664], ["I", "4a", 0, 0.0518, 0.6529], ["I", "4a", 0, 0.2906, 0.0239], ["I", "4a", 0, 0.3088, 0.3118], ["I", "4a", 0, 0.3516, 0.6808], ["I", "4a", 0, 0.5024, 0.4119]], "relaxed_in": "r²SCAN+rVV10", "before_relaxation": {"source": "a calculated one from the Alexandria database", "space_group": "Cmc2_1", "cell": {"a": 4.748, "b": 21.516, "c": 15.39}, "sites": [["Rb", "4a", 0, 0.1078, 0], ["Rb", "4a", 0, 0.1261, 0.3599], ["Li", "4a", 0, 0.4346, 0.2413], ["Ca", "4a", 0, 0.2064, 0.6554], ["I", "4a", 0, 0.06, 0.6444], ["I", "4a", 0, 0.2868, 0.0163], ["I", "4a", 0, 0.3066, 0.2953], ["I", "4a", 0, 0.3497, 0.6748], ["I", "4a", 0, 0.4979, 0.3939]]}}, "values": {"formation_energy_eV_per_atom": -1.696, "energy_above_hull_meV_per_atom": 4, "cohesive_energy_eV_per_atom": 3.11, "band_gap_eV": 3.97, "gap_is_direct": false, "least_direct_gap_eV": 3.99, "density_g_per_cm3": 3.94, "volume_Å3_per_atom": 39.89, "magnetic_order": "none", "formation_energy_with_spin_orbit_eV_per_atom": -1.68, "band_gap_with_spin_orbit_eV": 3.68, "least_direct_gap_with_spin_orbit_eV": 3.72, "dimensions_of_bonding": 3, "is_polar": true, "nearest_neighbours_Å": {"Li–I": 2.66, "Ca–I": 3.07, "Rb–I": 3.55}, "neighbours": {"Rb1": "8 I at 3.57 to 4.05 Å", "Rb2": "7 I at 3.55 to 3.84 Å [1 more I at 4.51 Å]", "Li": "4 I (1 at 2.66, 2 at 2.76 and 1 at 2.94 Å) [LiI₄, with angles of 99, 101 and 117°]", "Ca": "6 I at 3.07 to 3.20 Å [CaI₆ octahedron, angles 84 to 96°]", "I1": "2 Li at 2.76 Å (117° apart), 1 Ca at 3.13 Å and 1 Rb at 4.05 Å", "I2": "2 Ca at 3.16 Å (96° apart) and 3 Rb at 3.72 Å", "I3": "1 Li at 2.94 Å, 2 Ca at 3.20 Å and 3 Rb (1 at 3.84 and 2 at 4.00 Å)", "I4": "1 Ca at 3.07 Å and 4 Rb (2 at 3.64 and 2 at 3.65 Å)", "I5": "1 Li at 2.66 Å and 4 Rb (2 at 3.55 and 2 at 3.57 Å)"}, "lowest_mixture_of_other_formulas": [{"formula": "RbCaI3", "space_group": "Pnma", "share_of_atoms": 0.556, "formation_energy_eV_per_atom": -1.82, "structure_is_from": "the Materials Project"}, {"formula": "Rb2LiI3", "space_group": "Pnma", "share_of_atoms": 0.333, "formation_energy_eV_per_atom": -1.609, "structure_is_from": "Alexandria"}, {"formula": "LiI", "space_group": "Fm-3m", "share_of_atoms": 0.111, "formation_energy_eV_per_atom": -1.365, "structure_is_from": "the Materials Project"}], "energy_above_that_mixture_meV_per_atom": 4}, "notes_on_the_results": {"notes": ["Through its 4 I, Li shares edges with 2 Ca, and corners with 2 Li (Li–I–Li 117°). Through its 6 I, Ca shares edges with 2 Li and 2 Ca. That count leaves out Rb.", "No moments survive from a start with parallel spins.", "The band gap is indirect, from Γ to the zone-boundary point k = (0, 1, 0). The least direct gap lies at the zone-boundary point k = (0, 1, 0). Here k is in the reciprocal axes of the conventional cell."], "on_the_method": {"known_error": "On compounds with a large volume per atom in our tests, it missed measured formation enthalpies by 0.06 eV per atom and volumes by 1.7% on average. Its competing phases and elements may have used any of our builds. Put on one zero, their energies agreed within 0.13 meV per atom in nine of ten, but about one magnetic run in fifty ended in another state."}}, "run_times": {"relaxation_and_ground_state": ["The learned potential PET-MAD, first guess at the structure, which DFT may not use (18 atoms): 14 s on 4 vCPUs (AMD EPYC).", "Our DFT code, r²SCAN+rVV10 single point (18 atoms, 20 k-points, spin-polarised): 31 s on 16 vCPUs (Intel Xeon).", "Our DFT code, r²SCAN+rVV10 single point (18 atoms, 10 k-points): 26 s on 4 vCPUs (Intel Xeon).", "Our DFT code, r²SCAN+rVV10 relaxation, 2 runs (18 atoms): 24 s (81 k-points, 2 steps) and 26 s (20 k-points, 6 steps) on 16 vCPUs (Intel Xeon).", "Our DFT code, r²SCAN+rVV10 single point with band energies, 2 runs (18 atoms, 20 k-points): 21 s (bands at 9 k-points) and 25 s (bands at 27 k-points) on 16 vCPUs (Intel Xeon).", "Our DFT code, r²SCAN+rVV10+SOC single point with band energies, 2 runs (18 atoms, 10 k-points): 52 s (with a search for the band edges over many further k-points) and 92 s (bands at 7 k-points) on 16 vCPUs (Intel Xeon).", "Together these used 75 vCPU-minutes."]}}